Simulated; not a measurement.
{"formula": "NaZnCrO4", "space_group": "I-4", "property": "relaxed structure and formation energy", "method": {"name": "r²SCAN+U (U = 1 eV on Cr)", "program": "dft", "known_error": "On oxides and halides with a U in our tests, it missed measured formation enthalpies by 0.03 eV per atom and volumes by 1% on average. Its competing phases and elements may have used any of our builds. Put on one zero, their energies agreed within 0.13 meV per atom in nine of ten, but about one magnetic run in fifty ended in another state."}, "notes": ["A learned potential took the relaxation's first steps, and DFT finished it. No distortion of lower symmetry was looked for, except any that an order of spins or orbitals brings, so the crystal may be unstable against one.", "The hull is built from a list of measured and predicted phases of these elements, in the same method. Most of those were relaxed by a learned potential and then loosely by DFT, which in a few left the potential's cell as it was.", "The energies of the metals with a U, and of O₂, F₂ and Cl₂, each have a shift that is fitted to measured formation enthalpies.", "The formation energy is relative to bcc Na, hcp Zn, Cr's fitted energy and O₂'s fitted energy.", "Our list of phases has no other structure of this formula, so none was compared.", "r²SCAN+U can choose the wrong magnetic order, or give one to a crystal that really has none."], "caution": "Some of these results are doubtful; see the notes after them.", "values": {"formation_energy_eV_per_atom": -1.825, "energy_above_hull_meV_per_atom": 121, "band_gap_eV": 0.61, "gap_is_direct": false, "least_direct_gap_eV": 0.83, "density_g_per_cm3": 3.21, "volume_Å3_per_atom": 15.1, "magnetic_order": "ferromagnetic", "kind_of_order_is_decided_in_this_method": false, "net_moment_μB_per_formula_unit": 1.0, "dimensions_of_bonding": 3, "is_polar": false, "nearest_neighbours_Å": {"Cr–O": 1.7, "Zn–O": 1.94, "Na–O": 2.32}, "neighbours": {"Na": "4 O at 2.32 Å [NaO₄, with angles of 100 and 130°]", "Zn": "4 O at 1.94 Å [ZnO₄ tetrahedron, angles 105 to 119°]", "Cr": "4 O at 1.70 Å [CrO₄ tetrahedron]", "O": "1 Cr at 1.70 Å, 1 Zn at 1.94 Å (Cr–O–Zn 126°) and 1 Na at 2.32 Å"}, "shortest_distances_of_other_pairs_Å": {"Na–Cr": 3.25, "Zn–Cr": 3.25, "Na–Zn": 3.66}, "lowest_mixture_of_other_formulas": [{"formula": "Na2CrO4", "space_group": "Cmcm", "share_of_atoms": 0.5, "formation_energy_eV_per_atom": -2.0, "structure_is_from": "the Materials Project"}, {"formula": "ZnO", "space_group": "P6_3mc", "share_of_atoms": 0.191, "formation_energy_eV_per_atom": -1.71, "structure_is_from": "the Materials Project"}, {"formula": "ZnCr2O4", "space_group": "Fd-3m", "share_of_atoms": 0.167, "formation_energy_eV_per_atom": -2.261, "structure_is_from": "the Materials Project"}, {"formula": "ZnCrO4", "space_group": "Cmcm", "share_of_atoms": 0.143, "formation_energy_eV_per_atom": -1.701, "structure_is_from": "the Materials Project"}], "energy_above_that_mixture_meV_per_atom": 121}, "structure": {"cell": {"a": 5.17, "c": 7.911}, "sites": [["Na", "2a", 0, 0, 0], ["Zn", "2b", 0, 0, 0.5], ["Cr", "2c", 0, 0.5, 0.25], ["O", "8g", 0.1565, 0.284, 0.3755]], "relaxed_in": "r²SCAN+U (U = 1 eV on Cr)", "before_relaxation": {"source": "a calculated one from the Alexandria database", "space_group": "I-4", "cell": {"a": 5.245, "c": 8.103}, "sites": [["Na", "2a", 0, 0, 0], ["Zn", "2b", 0, 0, 0.5], ["Cr", "2c", 0, 0.5, 0.25], ["O", "8g", 0.156, 0.2838, 0.3753]]}}, "notes_on_the_results": {"notes": ["Another state ties with parallel spins, which are shown by convention.", "The lowest orders that were compared lie within 1 meV per magnetic atom of each other, so in this method the crystal would order only below about 10 K, if at all, unless other pairs of spins couple more strongly.", "Through its 4 O, Na shares corners with 4 Zn and 4 Cr. Through its 4 O, Zn shares corners with 4 Na and 4 Cr. Through its 4 O, Cr shares corners with 4 Na and 4 Zn.", "The magnetic order is undecided, since the lowest states are too close to rank with confidence.", "The gap depends on the order: in r²SCAN+U and on the same k-points, another state, with opposed spins and no net moment, has a gap that is 0.11 eV wider.", "Occupations of the d shells' natural orbitals, out of 1 for each spin, with U = 1 eV on Cr: Cr, majority 0.96, 0.44, 0.42 × 2, 0.38 and minority 0.37 × 2, 0.36, 0.34, 0.24.", "The electrons with a U may settle in several states, and this is the lowest that a search found in this cell.", "The band gap is indirect, from the zone-boundary point k = (0.5, 0.5, 0) to the zone-boundary point k = (0, 0, 1). Both edges of the gap belong to the majority spin. The least direct gap within one spin lies at the zone-boundary point k = (0.5, 0.5, 0). Here k is in the reciprocal axes of the conventional cell.", "In our tests on oxides of tetravalent or pentavalent Cr, so narrow a gap in r²SCAN with a U was typically a quarter of HSE06's. So it may be several times too narrow, though the only one that we could set against measurement was too wide."]}, "run_times": {"relaxation_and_ground_state": ["The learned potential PET-OMat, first guess at the structure, which DFT may not use (7 atoms): 7 s on 4 vCPUs (Intel Xeon).", "r²SCAN+U single point, 12 runs: from 5 s (7 atoms, 72 k-points, spin-polarised) to 23 s (7 atoms, 8×8×8 k-mesh, spin-polarised) on 4 vCPUs (Intel Xeon), summing to 2.4 min.", "r²SCAN+U single point, 2 runs (14 atoms, spin-polarised): 9 s (64 k-points, light settings) and 9 s (200 k-points) on 16 vCPUs (Intel Xeon).", "r²SCAN+U search for the lowest filling of the orbitals, 2 runs (7 atoms, 3×3×3 k-mesh, spin-polarised, light settings): 8 to 20 s each on 4 vCPUs (Intel Xeon).", "r²SCAN+U relaxation (7 atoms, 6×6×6 k-mesh, spin-polarised, 6 steps): 16 s on 16 vCPUs (Intel Xeon).", "r²SCAN+U single point with band energies (7 atoms, 400 k-points, bands at 151 k-points, spin-polarised): 16 s on 16 vCPUs (Intel Xeon).", "r²SCAN+U single point with band energies (7 atoms, 400 k-points, bands at 8 k-points, spin-polarised): 24 s on 4 vCPUs (Intel Xeon).", "Together these used 27 vCPU-minutes."]}}